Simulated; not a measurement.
{"formula": "Cs2PaO4", "space_group": "I4/mmm", "property": "magnetic ground state among collinear orders", "method": {"name": "r²SCAN", "program": "dft", "known_error": "On oxides and halides that come out as metals without a U in our tests, it told rightly whether a magnet has a net moment or is an antiferromagnet in 25 of 44, and gave moments to 32 of 38 that have no magnetic order. Its competing phases and elements may have used any of our builds. Put on one zero, their energies agreed within 0.13 meV per atom in nine of ten, but about one magnetic run in fifty ended in another state."}, "notes": ["The moments are spins alone, and a site's is that within a sphere whose radius is about 0.4 of its atom's shortest bond.", "A label such as O1 counts that element's sites, in the structure's order.", "The values with spin–orbit coupling rest on a further run, with no atom moved and the spins started along c. All the others leave it out.", "Few compounds of Pa have been made, so a missing competing phase is likelier than usual.", "Without a U, r²SCAN can turn an insulating oxide or halide with moments into a metal.", "r²SCAN can give a metal moments that are too large, or that the real one lacks, and can choose the wrong order."], "caution": "Some of these results are doubtful; see the notes after them.", "values": {"magnetic_order": "antiferromagnetic", "kind_of_order_is_decided_in_this_method": false, "net_moment_μB_per_formula_unit": 0.0, "site_moments_μB": {"Pa": [0.1, -0.1], "O1": [0.14, -0.14], "O2": [0.26, -0.26]}, "with_spin_orbit": {"sizes_of_spin_moments_μB": {"O": 0.0}}, "without_it_on_the_same_k_points": {"sizes_of_spin_moments_μB": {"O": {"from": 0.14, "to": 0.25}}}, "list_of_orders": [{"order": "the ground state's order (spins opposed in none of the O2–O2 pairs at 4.48 Å and all at 4.68 Å)", "energy_meV_per_magnetic_atom": -0.6}, {"order": "parallel spins", "energy_meV_per_magnetic_atom": 0}, {"order": "spins opposed in half of the O2–O2 pairs at 4.48 Å and half at 4.68 Å", "energy_meV_per_magnetic_atom": 1.0}, {"order": "spins opposed in all of the O2–O2 pairs at 4.48 Å and half at 4.68 Å", "energy_meV_per_magnetic_atom": 1.4}]}, "structure": {"cell": {"a": 4.481, "c": 14.897}, "sites": [["Cs", "4e", 0, 0, 0.3446], ["Pa", "2a", 0, 0, 0], ["O", "4c", 0, 0.5, 0], ["O", "4e", 0, 0, 0.1345]], "relaxed_in": "r²SCAN", "starting_structure": "a calculated one from the Alexandria database"}, "ground_state": {"method": "r²SCAN", "program": "dft", "energy_above_hull_meV_per_atom": 24}, "notes_on_the_results": {"notes": ["By their coarse meshes of k-points, the list's energies can be several meV off.", "The magnetic order is undecided, since the lowest states are too close to rank with confidence. One of them has a net moment of 1.0 μB per formula unit, and the values are for another. Spins are parallel out to 4.48 Å, and opposed in all of the O2–O2 pairs at 4.68 Å and in none of the O1–O2 pairs at 5.40 Å. The spins form (001) layers 2.0 to 3.4 Å apart, three up and three down.", "This is the lowest state found from nine collinear starts. The list's distances and energies, per O, are from rougher runs with fewer k-points, on the structure relaxed from parallel spins. With the full k-points, and relaxed only where that promised a gain, this state lies 0.6 meV per O below parallel spins. Relaxing this order promised next to no gain, so its structure is the one to which the parallel start relaxed. The list leaves out the state without moments, which lies at +15.6.", "Spin–orbit coupling takes the ground state's density of states at the Fermi level from 0.24 to 0.51 per eV per atom. So large a change may come from a sharp peak, and is then unreliable.", "The moments vanish in a run with spin–orbit coupling, so the magnetic order that is given may exist only without it."]}}